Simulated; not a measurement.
{"formula": "Li3Sc2NpSe6", "space_group": "C2/m", "property": "band gap", "method": {"name": "HSE06, without phonons or spin–orbit coupling", "program": "dft", "known_error": "We have no test on such magnets, and in our tests on four magnetic dioxides of actinides HSE06 missed the measured gap by 0.3 eV on average."}, "notes": ["Whether the gap is direct is judged in the zone of the magnetic cell, which is twice as large as the crystal's primitive cell and folds its bands.", "Spin–orbit coupling, which is left out, splits a partly filled f shell, and may change this gap markedly.", "The remaining notes are on the crystal's structure and ground state.", "A partly filled 5f shell has several states in r²SCAN, and a calculation can end in one that is up to 0.1 eV per atom above the lowest, with another gap and another ranking of the magnetic orders.", "The ground state's moments on neptunium are the spins alone, without the orbital moments that spin–orbit coupling brings. The real moments on neptunium, and their order, may be quite different, or they may vanish.", "r²SCAN puts the filled 5f levels of neptunium too high and the empty ones too low, so the real gap may be much wider than r²SCAN's.", "r²SCAN can choose the wrong magnetic order, or give one to a crystal that really has none."], "caution": "The crystal's structure or ground state is in some doubt; see the notes after the results.", "structure": {"cell": {"a": 6.886, "b": 11.924, "c": 6.832, "beta": 109.61}, "sites": [["Li", "2a", 0, 0, 0], ["Li", "4g", 0, 0.3314, 0], ["Sc", "4h", 0, 0.1664, 0.5], ["Np", "2d", 0, 0.5, 0.5], ["Se", "4i", 0.2303, 0, 0.7478], ["Se", "8j", 0.2421, 0.1762, 0.255]], "relaxed_in": "r²SCAN", "starting_structure": "a calculated one from the Alexandria database"}, "values": {"band_gap_eV": 1.6, "gap_type": "indirect, but nearly direct", "least_direct_gap_eV": 1.62, "band_gap_with_spin_orbit_eV": null}, "ground_state": {"method": "r²SCAN", "program": "dft", "energy_above_hull_meV_per_atom": 17, "band_gap_eV": 0.77, "band_gap_with_spin_orbit_eV": 0.57, "magnetic_order": "antiferromagnetic"}, "notes_on_the_results": {"notes": ["HSE06 with spin–orbit coupling isn't set up here for magnets. The change that the coupling makes in r²SCAN would leave a gap of 1.41 eV, but what it does to this partly filled shell there needn't hold in HSE06.", "The remaining notes are on the crystal's structure and ground state.", "The ground state's band edges weren't searched for again with spin–orbit coupling, so its gap with that may be too wide."]}, "run_times": {"this_property": ["HSE06 single point with band energies, 2 runs (24 atoms, 18 k-points, bands at 6 k-points, spin-polarised): 35 to 47 min each on 32 vCPUs (Intel Xeon).", "PBEsol+U single point, with its SCF unconverged (24 atoms, 8 k-points, spin-polarised): 19 min on 4 vCPUs (Intel Xeon).", "PBEsol+U single point, 2 runs (24 atoms, 8 k-points, spin-polarised): 23 s to 25 min each on 4 vCPUs (Intel Xeon).", "PBEsol+U search for the lowest filling of the orbitals (24 atoms, 8 k-points, spin-polarised, light settings): 15 min on 4 vCPUs (Intel Xeon).", "Together these used 48 vCPU-hours."]}}